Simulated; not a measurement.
{"formula": "RbTl2PaTe4", "space_group": "P2/m", "property": "refractive index and optical absorption", "method": {"name": "r²SCAN+rVV10 by independent particles, moved to HSE06's gap, without excitons, local fields, phonons or spin–orbit coupling", "program": "dft", "known_error": "In our tests on 54 crystals with direct gaps over 1.2 eV, it missed the refractive index measured below the gap by 3% on average, while Abbe numbers were about a quarter too high, and absorption near the edge was often only half the measured."}, "notes": ["The onsets share the error of HSE06's gap. In our three tests on gaps that end in an empty f level, HSE06 without spin–orbit coupling lay 0 to 1.1 eV above the measured optical gap.", "Coordinates of k are in the reciprocal axes of the conventional cell.", "The remaining notes are on the crystal's structure and ground state.", "Few compounds of Pa have been made, so a missing competing phase is likelier than usual.", "The ground state's two gaps alone don't show whether spin–orbit coupling has inverted the bands.", "With spin–orbit coupling a gap in r²SCAN+rVV10 is usually too narrow, unless the bands are inverted, so it needn't be nearer the real one than the gap without."], "caution": "Some of these results are doubtful; see the notes after them.", "structure": {"cell": {"a": 8.249, "b": 4.57, "c": 8.447, "beta": 107.63}, "sites": [["Rb", "1a", 0, 0, 0], ["Tl", "1e", 0.5, 0.5, 0], ["Tl", "1g", 0.5, 0, 0.5], ["Pa", "1f", 0, 0.5, 0.5], ["Te", "2m", 0.2185, 0, 0.7054], ["Te", "2n", 0.2293, 0.5, 0.2951]], "relaxed_in": "r²SCAN+rVV10", "starting_structure": "a calculated one from the Alexandria database"}, "values": {"refractive_index_at_long_wavelengths": 2.9, "electronic_permittivity": 8.38, "refractive_index_at_589_nm": 3.66, "refractive_index_at_589_nm_by_polarisation": {"nearly perpendicular to the ab plane": 3.11, "along b": 3.67, "at 9° from a": 4.14}, "birefringence_at_long_wavelengths": 0.425, "birefringence_at_589_nm": 1.035, "abbe_number": null, "onset_of_direct_absorption_at_1_per_μm_eV": 1.62, "onset_above_band_gap_eV": 0.7, "onset_of_direct_absorption_at_10_per_μm_eV": 2.15, "direct_absorption_at_589_nm_per_μm": 7.1, "efficiency_of_an_ideal_solar_cell_0.5_μm_thick_by_direct_absorption_percent": 15.2}, "ground_state": {"method": "r²SCAN+rVV10", "program": "dft", "energy_above_hull_meV_per_atom": 50, "magnetic_order": "none"}, "notes_on_the_results": {"notes": ["Every transition is moved up by 0.70 eV, which makes the least direct gap 1.33 eV, as in HSE06. The band gap in HSE06 is 0.93 eV, and without phonons nothing is absorbed between the two.", "The transition across r²SCAN+rVV10's least direct gap, at the zone-boundary point k = (0.5, 0, 0), is forbidden or nearly so: its Kane energy 2|p|²/m is under 0.01 eV. The first transition at that point whose mean Kane energy is 1 eV or more lies 2.15 eV higher.", "Some polarisation reaches 1 per μm at 1.58 eV, and at 1.68 eV all of them do, a spread of 0.10 eV. The first polarisation lies along b and the last at 36° from c, 90° apart.", "Up to 8 eV, the mean ε₂, smoothed by 0.1 eV, has a peak of 11 at 4.5 eV.", "Light of 589 nm lies above the direct gap, so the index there is the real part of a complex one, which we haven't tested and which can change fast with the wavelength. The mean index rises by 0.0113 from 656 to 486 nm, for an Abbe number of 237.1, which doesn't count, since the crystal absorbs at or near those wavelengths.", "Sunlight (AM1.5G) offers 51.8 mA/cm² above the band gap of 0.93 eV, of which a film 500 nm thick on a mirror, with no reflection at its front, absorbs 26.4 by direct transitions. With only the radiative loss of a perfect absorber with that gap, a film's efficiency would be 15.2%. With so indirect a gap a real film also absorbs with a phonon's help, as silicon does, and could be far more efficient. That is as uncertain as the absorption near the edge.", "The shift exceeds the gap that it corrects, so the strength of the absorption near the edge is uncertain. If p, d or f levels of Tl, Pa and Te form a band edge, spin–orbit coupling mixes them, which can brighten a weak or forbidden transition, though not one that parity forbids, and can shrink the spread between polarisations. r²SCAN+rVV10 misplaces the f levels of Pa, so the transitions from or to them are unreliable.", "Spin–orbit coupling, which is left out, narrows the least direct gap by 0.25 eV, and may move the onsets by as much. The absorption at 589 nm could then be much stronger. A solar cell's efficiency could be far from this one.", "The remaining notes are on the crystal's structure and ground state.", "In r²SCAN+rVV10, a gap as narrow as this crystal's is often half the real one, or less."]}, "run_times": {"this_property": ["HSE06 single point with band energies (8 atoms, 54 k-points, bands at 9 k-points): 3.7 min on 16 vCPUs (Intel Xeon).", "HSE06 single point (8 atoms, 54 k-points): 2.2 min on 16 vCPUs (Intel Xeon).", "r²SCAN+rVV10 single point with independent-particle optics (8 atoms, 120 k-points, 60-point k-mesh for the optics, 120 bands, k·p interpolation between the k-points): 93 s on 4 vCPUs (Intel Xeon).", "r²SCAN+rVV10 single point with independent-particle optics (8 atoms, 120 k-points, 1 k-point for the optics, 27 empty bands): 65 s on 4 vCPUs (Intel Xeon).", "Together these used 1.8 vCPU-hours."]}}